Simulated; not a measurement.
{"material": "amorphous Al₈₇La₁₃ oxide", "family": "amorphous high-κ oxides", "design": {"base": "Al", "second": "La", "second_percent": 13, "third": null, "third_percent": 0, "fourth": null, "fourth_percent": 0, "nitrogen": 0}, "nominal_atomic_percent": {"Al": 34.8, "La": 5.2, "O": 60.0}, "method": "One cell of this glass, which learned potentials quenched from the melt and DFT then relaxed. One cell's values scatter about the glass's. Springs kept the hot anions from pairing. So fast a quench leaves more disorder than a real glass has, and the composition may really crystallise or unmix. VASP then calculated the cells in r²SCAN+rVV10 at one k-point, without spin. A cell counts as relaxed if no force is over 0.15 eV/Å. A learned potential proposes how the ions follow a strain or a field, and directions in which it slides are pinned. That can leave one cell's modulus a fifth too high. The moduli are Voigt's averages, an upper bound. Neighbours are counted within 1.32 times the cation's usual distance to its three nearest anions, and their means are over the cations. The mean bond length averages each kind of bond's median. The formation energy is from the elements' crystals and molecules, whose runs had their own cutoff and k-meshes, with no correction. The electrons' responses are plain r²SCAN's. The spectrum is of independent electrons on a finer mesh, with the empty bands raised by HSE06's shift. Tauc's line is fitted where α is 30,000 to 200,000 per cm, and no gap is given where it ends well below the cells' lowest transitions. The index is at 633 nm, from ε∞ in a finite field, with that spectrum's dispersion.", "check_against_measurements": {"summary": "Against measurements on dense films and bulk glasses of oxides and oxynitrides, this method's mean error, and its root-mean-square error in a change, were: density 1% low and 5% (45 cases); Young's modulus 18% low and 21% (29 cases); index 1% high and 3% (34 cases); dielectric constant κ 3% low and 37% (76 cases); Tauc gap 13% low and 23% (31 cases, and 1 with no value). Over amorphous materials of all sorts, they were 1% high and 2% for 50 bond lengths, and 1% high and 13% for 53 coordination numbers. No formation energy or thermal conductivity was compared.", "properties": {"density": {"bar": "met", "least_change_taken_as_resolved": "12%"}, "Young's modulus": {"bar": "missed, with an error in a change of 21% (23% among films), against a bar of 11% and 64% for predicting no change", "least_change_taken_as_resolved": "26%"}, "refractive index": {"bar": "missed, with an error in a change of 4.1% among films, against a bar of 3.5% and 19% for predicting no change", "least_change_taken_as_resolved": "7%"}, "dielectric constant κ": {"bar": "missed, with an error in a change of 37% (45% among films), against a bar of 15% and 90% for predicting no change", "least_change_taken_as_resolved": "57%"}, "Tauc gap": {"bar": "missed, with an error in a change of 23%, against a bar of 9% and 39% for predicting no change", "least_change_taken_as_resolved": "26%"}, "mean bond length": {"bar": "missed, with an error in a change of 2.7% among films, against a bar of 2% and 22% for predicting no change", "least_change_taken_as_resolved": "4%"}, "mean coordination number": {"bar": "missed, with an error in a change of 13% (15% among films), against a bar of 10% and 69% for predicting no change", "least_change_taken_as_resolved": "17%"}}}, "atoms_in_the_cell": {"Al": 35, "La": 5, "O": 60}, "density_g_per_cm3": 3.629, "youngs_modulus_gpa": 129.265, "mean_coordination": 4.825, "mean_bond_length_angstrom": 1.934, "formation_energy_ev_per_atom": -3.289, "static_dielectric_constant": 11.703, "refractive_index": 1.72, "tauc_gap_ev": 6.208, "bulk_modulus_gpa": 95.563, "shear_modulus_gpa": 50.71, "electronic_dielectric_constant": 2.913, "hse06_gap_between_levels_at_gamma_ev": 5.458, "failures": [], "structure_from_the_learned_potential": {"cubic_cell_side_angstrom": 10.62, "positions_angstrom": {"Al": [[1.994, 6.106, 4.665], [0.661, 8.578, 1.562], [4.474, 1.018, 2.569], [10.487, 6.048, 2.326], [8.618, 1.384, 7.036], [8.195, 9.356, 3.948], [2.431, 6.098, 1.27], [9.699, 1.634, 4.203], [4.543, 10.142, 10.345], [7.435, 6.54, 8.481], [6.495, 3.776, 7.007], [10.471, 8.383, 7.769], [4.161, 3.828, 1.662], [5.765, 0.698, 8.228], [6.472, 1.057, 5.176], [4.919, 6.021, 0.011], [2.396, 7.615, 9.602], [8.053, 7.759, 1.122], [0.143, 0.228, 2.506], [3.556, 0.598, 5.649], [7.941, 2.569, 9.498], [6.332, 3.299, 3.618], [3.258, 7.973, 6.031], [8.918, 4.55, 3.779], [7.835, 4.523, 1.16], [4.716, 2.838, 9.768], [10.274, 0.148, 9.904], [0.947, 9.275, 4.919], [0.788, 0.734, 6.553], [6.69, 8.542, 6.156], [4.778, 8.149, 8.406], [7.775, 9.451, 8.933], [10.429, 6.1, 9.691], [2.534, 1.507, 8.718], [9.249, 7.244, 5.275]], "La": [[7.355, 0.562, 1.399], [10.003, 4.456, 6.804], [5.697, 6.517, 3.462], [0.749, 3.234, 0.473], [2.929, 4.886, 7.794]], "O": [[4.248, 6.443, 1.597], [7.101, 6.186, 1.224], [9.014, 0.2, 3.124], [6.832, 9.885, 5.024], [0.482, 4.715, 8.775], [1.138, 0.978, 9.554], [7.767, 9.15, 0.05], [8.983, 1.319, 10.19], [4.985, 10.345, 1.382], [5.035, 8.368, 6.644], [8.763, 6.661, 9.633], [0.609, 9.63, 6.801], [0.024, 10.095, 0.877], [3.155, 7.354, 7.786], [9.775, 6.981, 6.914], [7.251, 4.829, 3.984], [6.311, 1.839, 9.688], [4.211, 2.138, 1.222], [3.166, 6.043, 9.998], [3.547, 1.123, 4.007], [7.406, 8.641, 2.557], [1.541, 6.217, 2.935], [9.643, 3.311, 4.704], [2.513, 4.289, 1.452], [6.078, 1.37, 3.424], [8.301, 1.232, 5.354], [1.569, 4.876, 5.89], [5.8, 9.684, 9.072], [7.513, 0.282, 7.838], [5.734, 6.813, 9.231], [9.592, 9.571, 8.797], [0.096, 1.948, 2.483], [4.886, 4.181, 3.177], [8.415, 4.024, 10.233], [1.48, 7.62, 5.381], [5.17, 0.755, 6.506], [5.139, 4.277, 0.164], [3.615, 8.866, 9.657], [7.262, 3.081, 2.024], [4.131, 0.902, 9.213], [2.857, 9.628, 5.498], [7.464, 8.184, 7.72], [7.321, 5.309, 7.257], [10.271, 1.806, 7.279], [1.068, 9.436, 3.057], [9.397, 4.658, 2.097], [3.731, 6.564, 4.97], [1.966, 7.826, 0.759], [7.505, 7.455, 5.058], [5.073, 3.554, 8.042], [9.705, 8.825, 4.722], [9.801, 7.582, 1.715], [0.555, 5.664, 0.625], [7.917, 2.856, 7.728], [2.875, 3.087, 9.398], [6.29, 2.916, 5.449], [2.427, 1.329, 6.941], [9.833, 5.997, 4.193], [0.458, 0.631, 4.826], [0.733, 7.514, 9.038]]}}, "structure_relaxed_by_dft": {"cubic_cell_side_angstrom": 10.594, "positions_angstrom": {"Al": [[1.991, 6.068, 4.654], [0.662, 8.555, 1.554], [4.462, 1.024, 2.551], [10.456, 6.036, 2.326], [8.606, 1.384, 7.019], [8.176, 9.311, 3.933], [2.416, 6.068, 1.257], [9.674, 1.632, 4.184], [4.534, 10.117, 10.316], [7.417, 6.531, 8.466], [6.485, 3.762, 6.998], [10.449, 8.366, 7.753], [4.15, 3.837, 1.664], [5.745, 0.711, 8.201], [6.461, 1.05, 5.164], [4.94, 6.016, 0.03], [2.393, 7.593, 9.579], [8.03, 7.743, 1.096], [0.155, 0.223, 2.515], [3.548, 0.598, 5.62], [7.921, 2.567, 9.481], [6.309, 3.296, 3.623], [3.243, 7.945, 6.015], [8.882, 4.534, 3.757], [7.789, 4.525, 1.147], [4.704, 2.805, 9.795], [10.253, 0.146, 9.881], [0.957, 9.245, 4.902], [0.792, 0.732, 6.529], [6.671, 8.524, 6.137], [4.762, 8.14, 8.378], [7.746, 9.438, 8.901], [10.394, 6.093, 9.673], [2.531, 1.507, 8.691], [9.237, 7.223, 5.266]], "La": [[7.347, 0.563, 1.399], [9.987, 4.442, 6.781], [5.672, 6.52, 3.465], [0.716, 3.222, 0.477], [2.949, 4.862, 7.778]], "O": [[4.227, 6.398, 1.609], [7.045, 6.181, 1.2], [8.994, 0.185, 3.118], [6.82, 9.86, 5.002], [0.467, 4.706, 8.756], [1.148, 0.96, 9.531], [7.748, 9.147, 0.042], [8.987, 1.339, 10.169], [4.967, 10.32, 1.381], [5.017, 8.343, 6.615], [8.731, 6.669, 9.637], [0.616, 9.605, 6.782], [0.031, 10.073, 0.878], [3.139, 7.333, 7.765], [9.754, 6.961, 6.909], [7.222, 4.836, 3.98], [6.309, 1.816, 9.693], [4.229, 2.146, 1.188], [3.169, 6.027, 9.982], [3.525, 1.125, 3.98], [7.383, 8.611, 2.538], [1.535, 6.191, 2.928], [9.614, 3.303, 4.681], [2.494, 4.26, 1.449], [6.057, 1.372, 3.417], [8.288, 1.228, 5.339], [1.569, 4.847, 5.888], [5.785, 9.663, 9.037], [7.494, 0.294, 7.817], [5.724, 6.811, 9.21], [9.564, 9.557, 8.768], [0.079, 1.947, 2.468], [4.855, 4.163, 3.191], [8.384, 4.033, 10.198], [1.477, 7.584, 5.368], [5.154, 0.748, 6.481], [5.146, 4.271, 0.175], [3.599, 8.851, 9.624], [7.247, 3.083, 2.035], [4.125, 0.909, 9.191], [2.851, 9.599, 5.473], [7.447, 8.165, 7.695], [7.285, 5.306, 7.238], [10.258, 1.809, 7.259], [1.077, 9.4, 3.051], [9.35, 4.668, 2.077], [3.726, 6.525, 4.969], [1.969, 7.801, 0.758], [7.498, 7.445, 5.036], [5.075, 3.504, 8.039], [9.692, 8.802, 4.713], [9.769, 7.568, 1.71], [0.55, 5.651, 0.625], [7.902, 2.85, 7.714], [2.866, 3.082, 9.384], [6.285, 2.906, 5.442], [2.43, 1.321, 6.916], [9.81, 5.976, 4.184], [0.462, 0.626, 4.802], [0.728, 7.505, 9.028]]}}, "run_times": ["melt and quench on the learned potential PET-MAD-S 1.6 (with VASP's single points, to correct its pressure), 6 runs (100 atoms): 4,754 to 7,285 s each on 4 vCPUs (AMD EPYC).", "r²SCAN+rVV10 relaxation in VASP, 6 runs (100 atoms): 277 to 762 s each on 16 vCPUs (AMD EPYC, Intel Xeon).", "r²SCAN response to a field in VASP, 4 runs (100 atoms): 789 to 1,245 s each on 16 vCPUs (AMD EPYC, Intel Xeon).", "r²SCAN+rVV10 force constants in VASP, 4 runs (100 atoms): 609 to 1,148 s each on 16 vCPUs (AMD EPYC, Intel Xeon).", "r²SCAN+rVV10 elastic constants in VASP, 6 runs (100 atoms): 857 to 1,275 s each on 16 vCPUs (AMD EPYC, Intel Xeon).", "HSE06 levels in VASP, 4 runs (100 atoms): 138 to 175 s each on 16 vCPUs (AMD EPYC, Intel Xeon).", "r²SCAN optical spectrum in VASP, 4 runs (100 atoms): 530 to 667 s each on 16 vCPUs (Intel Xeon)."]}